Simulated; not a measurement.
{"conductor": "Mo (bcc)", "grain_boundary": "asymmetric 40.5° boundary (5 -14 3)/(-5 -13 6) (Σ23)", "guest": "O", "series": ["One O atom in each repeat of the asymmetric 40.5° boundary (5 -14 3)/(-5 -13 6) (Σ23) of Mo (bcc)"], "method_of_the_energies": "Plane-wave PAW DFT in our DFT code, at 0 K, without vibrations or spin–orbit coupling. The periodic cell has 288 atoms, and two boundaries about 15 Å apart, which an inversion makes alike. r²SCAN relaxed its atoms (to 0.015 eV/Å, on a coarser mesh, and without the program's test for saddles) and its third vector. The energies are single points on a mesh of 14 k-points in the whole zone, in a single layer along the normal, with a Gaussian smearing of 0.15 eV extrapolated to none, and with the search for lower electronic states on. Those in PBEsol and RPBE are on r²SCAN's structures, scaled evenly to each method's own bulk volume. The plane waves fade out smoothly around 540 eV in r²SCAN, 510 eV in PBEsol and 510 eV in RPBE. The segregation energy is the cost of moving the guest to the boundary from the perfect crystal, so a negative one favours the boundary. In the perfect crystal the guest has the lowest of 3 forms that r²SCAN relaxed, in holes that a learned potential proposed or in an atom's place. That cell is fixed, and has 144 sites and 64 k-points. Any of the host's atoms that are gained or lost count at the bulk's energy. The clean boundary has the same cutoffs and k-points.", "method_of_the_resistance": "Landauer transmission at zero bias between two semi-infinite perfect crystals, from plane-wave PAW DFT in our DFT code, in r²SCAN, PBEsol and LAK (the meta-GGA of Lebeda, Aschebrock and Kümmel), all on one structure. The junction's potential comes from a slab of 433 atoms, with about 15 Å or more of each crystal, k-points that span 38 Å or more, a Gaussian smearing of 0.1 eV and no search for lower electronic states. Each crystal's potential comes from a bulk run of its own. The plane waves fade out smoothly around 540 eV in r²SCAN, 510 eV in PBEsol and 570 eV in LAK. The conductance per area, G, is averaged over the electrons' energies at 300 K, with the atoms at rest, and is summed over 42 inequivalent k-points in r²SCAN, on a fixed mesh of 10×8. With G₁ and G₂ the perfect crystals' ballistic conductances, the specific resistance is 1/G − (1/G₁ + 1/G₂)/2, a formula that takes the arriving electrons' directions to be randomised. 1 fΩ m² is 10⁻¹⁵ Ω m². The junction is one boundary of the periodic cell, cut midway to the next on each side, and not relaxed again. The program's second, refined self-consistent run was left out.", "structure_found_by": "The clean boundary is the lowest that r²SCAN relaxed after a search on learned potentials. The learned potential PET-MAD relaxed one O atom in each of 262 of the boundary's holes, which gave 86 unlike sites that lie within 4 Å of its plane and beside a disturbed atom. This series takes that potential's three lowest, and others spread evenly over its ranks. This one was number 54 from the lowest, and r²SCAN relaxed it, with no annealing. The guests repeat with the cell.", "tests": "For three lone O and C atoms at such boundaries in Ru and Cu, finer meshes at the boundary changed the segregation energy by at most 0.025 eV (2.5%). A finer sum over k-points, with 15 Å of each crystal in place of 11, changed the added resistance by at most 3% of itself. Thicker grains weren't tested with a guest. Without one, grains about 1.7 times as thick changed the resistance by 7% in MoSi2, by 4% in Cu and by under 2% in seven other conductors. On 15 ordered grain boundaries in 11 conductors, 25 Å of each crystal in the slab changed the resistance by at most 0.5%. As a second code, SIESTA with TBtrans repeated 21 of our smaller general boundaries and faults in PBEsol, on the same structures and by the same formula. Of those, 9 had guests, and all were drawn at random. Our DFT code's whole resistance differed from SIESTA's by a median 0.9%, and by at most 19%.", "lab_check": "We found no usable measurement of what a known amount of an impurity adds to a boundary's resistance. On elemental metals' clean boundaries this method missed its lab check, as in earlier studies, since real polycrystals resisted up to several times as much. These energies haven't been compared with measurements.", "geometry": {"chosen": "At random, from the boundaries with unlike planes on the two sides that fit a small periodic cell, are turned by over 15° and lie over 10° from a symmetric one, leaving out those near Σ3 to Σ11. It stands for a general boundary, but isn't a draw from a real film's.", "lower grain": {"plane": "(5 -14 3)", "along_x": "[-1 -1 -3]"}, "upper grain": {"plane": "(-5 -13 6)", "along_x": "[-1 -1 -3]"}, "disorientation_deg": 40.5, "that_smallest_equivalent_rotation's_axis_from_the_boundary's_normal_deg": 90, "sigma": 23, "largest_strain_of_either_grain_in_the_plane_percent": 0.0, "r²SCAN_lattice_constants_A": [3.151, 3.151, 3.151]}, "guests_per_nm2": 0.66, "segregation_energy_eV": {"r²SCAN": -1.17, "PBEsol": -1.26, "RPBE": -1.15}, "resistance": {"r²SCAN": {"specific_resistance_fOhm_m2": 1.01, "conductance_per_fOhm_m2": 0.5472, "perfect_crystal's_ballistic_conductance_per_fOhm_m2": {"lower grain": 1.23, "upper grain": 1.21}, "percent_of_channels_reflected": {"lower grain": 55.4, "upper grain": 54.7}, "percent_that_must_reflect_for_want_of_a_channel_at_the_same_wavevector_of_this_cell": {"lower grain": 4.0, "upper grain": 3.0}, "change_in_the_resistance_on_every_other_k_point_percent": 1.7}, "PBEsol": {"specific_resistance_fOhm_m2": 0.969, "conductance_per_fOhm_m2": 0.5665, "perfect_crystal's_ballistic_conductance_per_fOhm_m2": {"lower grain": 1.26, "upper grain": 1.25}, "percent_of_channels_reflected": {"lower grain": 55.2, "upper grain": 54.6}, "percent_that_must_reflect_for_want_of_a_channel_at_the_same_wavevector_of_this_cell": {"lower grain": 4.0, "upper grain": 3.0}, "change_in_the_resistance_on_every_other_k_point_percent": 0.7}, "LAK": {"specific_resistance_fOhm_m2": 1.06, "conductance_per_fOhm_m2": 0.5234, "perfect_crystal's_ballistic_conductance_per_fOhm_m2": {"lower grain": 1.18, "upper grain": 1.16}, "percent_of_channels_reflected": {"lower grain": 55.7, "upper grain": 55.0}, "percent_that_must_reflect_for_want_of_a_channel_at_the_same_wavevector_of_this_cell": {"lower grain": 4.0, "upper grain": 3.0}, "change_in_the_resistance_on_every_other_k_point_percent": 1.6}}, "its_range_across_methods_as_percent_of_their_mean": 8.7, "resistivity_that_one_such_boundary_across_a_line_every_10_nm_would_add_uOhm_cm": {"r²SCAN": 10.1, "PBEsol": 9.69, "LAK": 10.6}, "the_clean_boundary": {"r²SCAN_energy_J_m2": 2.13, "specific_resistance_fOhm_m2": {"r²SCAN": 0.928, "PBEsol": 0.891, "LAK": 0.975}}, "added_resistance": {"fOhm_m2": {"r²SCAN": 0.079, "PBEsol": 0.078, "LAK": 0.082}, "as_percent_of_the_clean": {"r²SCAN": 8.5, "PBEsol": 8.7, "LAK": 8.4}, "agreement": "Every method has the resistance rise.", "fOhm_m2_on_every_other_k_point": {"r²SCAN": 0.086, "PBEsol": 0.082, "LAK": 0.089}}, "the_boundary": {"about": "In r²SCAN, against the perfect crystal with as many atoms. An atom is disturbed if its dozen or so nearest neighbours lie, as a root mean square, over 0.27 Å from their places on either side. Those counts, the distances and the holes are of the host's atoms alone. A guest's neighbours reach to 1.25 times its shortest bond to another element, allowing for the atoms' sizes.", "guests": [{"height_over_the_boundary's_plane_A": 2.9, "neighbours_A": [["Mo", 2.07], ["Mo", 2.12], ["Mo", 2.12], ["Mo", 2.21], ["Mo", 2.28], ["Mo", 2.32]], "Voronoi_volume_A3": 10.9, "Bader_charge_e": -1.25}], "the_guest_in_the_bulk": {"sort": "an added atom", "neighbours_A": [["Mo", 1.94], ["Mo", 1.94], ["Mo", 2.12], ["Mo", 2.2], ["Mo", 2.28], ["Mo", 2.42]], "Voronoi_volume_A3": 9.8, "Bader_charge_e": -1.28}, "farthest_that_a_host_atom_moved_A": 1.02, "with_the_guests": {"repeat's_area_A2": 150.6, "excess_volume_A3_per_A2": 0.28, "disturbed_atoms_per_nm2": 38.5, "thickness_of_their_layer_A": 8.1, "change_in_pairs_within_3.8_A_per_nm2": {"Mo–Mo": -10.0}, "shortest_distances_A": {"Mo–Mo": {"here": 2.46, "in_the_bulk": 2.73}}, "roomiest_hole's_distance_to_its_atoms_A": {"here": 2.12, "in_the_bulk": 1.76}}, "clean": {"repeat's_area_A2": 150.6, "excess_volume_A3_per_A2": 0.23, "disturbed_atoms_per_nm2": 34.5, "thickness_of_their_layer_A": 5.6, "change_in_pairs_within_3.8_A_per_nm2": {"Mo–Mo": -10.6}, "shortest_distances_A": {"Mo–Mo": {"here": 2.42, "in_the_bulk": 2.73}}, "roomiest_hole's_distance_to_its_atoms_A": {"here": 2.12, "in_the_bulk": 1.76}}}, "structure": {"repeat_in_the_plane_A": [[10.4499, 0.0, 0.0], [0.95, 14.4074, 0.0]], "lower_crystal": {"fills_the_heights_below_A": 0.0, "vectors_A": [[-5.225, 0.0, 0.0], [-0.95, -14.4074, 0.0], [0.475, -5.1992, 0.2078]], "atoms_A": [["Mo", 10.687, 9.803, -0.104]]}, "atoms_between_A": [["Mo", 0.706, 4.623, 0.055], ["Mo", 5.931, 4.625, 0.06], ["Mo", 7.365, 13.804, 0.331], ["Mo", 2.142, 13.806, 0.335], ["Mo", 7.836, 8.606, 0.54], ["Mo", 2.613, 8.604, 0.542], ["Mo", 8.309, 3.429, 0.684], ["Mo", 3.087, 3.43, 0.688], ["Mo", 4.515, 12.603, 0.964], ["Mo", 9.74, 12.605, 0.964], ["Mo", 10.212, 7.424, 1.166], ["Mo", 4.99, 7.424, 1.171], ["Mo", 0.236, 2.243, 1.303], ["Mo", 5.46, 2.243, 1.303], ["Mo", 6.888, 11.413, 1.605], ["Mo", 1.664, 11.41, 1.604], ["Mo", 7.357, 6.243, 1.756], ["Mo", 2.135, 6.244, 1.761], ["Mo", 2.619, 1.035, 1.937], ["Mo", 7.842, 1.036, 1.937], ["Mo", 9.258, 10.228, 2.232], ["Mo", 4.035, 10.23, 2.238], ["Mo", 9.734, 5.066, 2.373], ["Mo", 4.512, 5.065, 2.382], ["Mo", 11.164, 14.242, 2.57], ["Mo", 5.94, 14.243, 2.574], ["Mo", 1.192, 9.045, 2.875], ["Mo", 6.416, 9.043, 2.877], ["Mo", 1.653, 3.875, 2.947], ["Mo", 6.876, 3.878, 2.958], ["Mo", 8.314, 13.031, 3.253], ["Mo", 3.091, 13.034, 3.256], ["Mo", 8.775, 7.867, 3.461], ["Mo", 3.548, 7.865, 3.463], ["Mo", 9.271, 2.674, 3.561], ["Mo", 4.046, 2.679, 3.568], ["Mo", 5.435, 11.855, 3.885], ["Mo", 10.66, 11.853, 3.885], ["Mo", 0.724, 6.672, 4.083], ["Mo", 5.951, 6.671, 4.093], ["Mo", 6.423, 1.482, 4.163], ["Mo", 1.205, 1.484, 4.166], ["Mo", 7.832, 10.671, 4.53], ["Mo", 2.609, 10.673, 4.531], ["Mo", 8.287, 5.487, 4.651], ["Mo", 3.069, 5.488, 4.667], ["Mo", 8.832, 0.259, 4.804], ["Mo", 3.602, 0.258, 4.809], ["Mo", 10.199, 9.504, 5.154], ["Mo", 4.976, 9.506, 5.158], ["Mo", 10.703, 4.28, 5.258], ["Mo", 5.464, 4.289, 5.294], ["Mo", 1.659, 13.488, 5.443], ["Mo", 6.881, 13.491, 5.445], ["Mo", 2.598, 3.125, 5.759], ["Mo", 7.831, 3.112, 5.759], ["Mo", 2.12, 8.29, 5.843], ["Mo", 7.347, 8.278, 5.853], ["Mo", 9.751, 7.092, 6.247], ["Mo", 4.531, 7.094, 6.25], ["Mo", 9.199, 12.375, 6.339], ["Mo", 3.975, 12.379, 6.354], ["Mo", 10.201, 1.878, 6.416], ["Mo", 4.963, 1.893, 6.421], ["Mo", 1.048, 11.154, 6.765], ["Mo", 6.276, 11.155, 6.767], ["Mo", 7.515, 0.764, 6.95], ["Mo", 2.289, 0.798, 6.959], ["Mo", 1.574, 5.92, 7.165], ["Mo", 6.831, 5.885, 7.2], ["Mo", 8.78, 9.913, 7.403], ["Mo", 3.559, 9.914, 7.403], ["Mo", 9.226, 4.537, 7.418], ["Mo", 3.907, 4.562, 7.535], ["Mo", 11.176, 14.035, 7.785], ["Mo", 5.952, 14.037, 7.79], ["Mo", 6.574, 3.009, 8.082], ["Mo", 1.405, 3.002, 8.135], ["Mo", 5.998, 9.037, 8.252], ["Mo", 0.775, 9.051, 8.256], ["Mo", 4.02, 7.026, 8.653], ["Mo", 9.307, 7.012, 8.692], ["Mo", 2.219, 11.867, 8.933], ["Mo", 7.435, 11.868, 8.943], ["Mo", 9.209, 2.07, 9.174], ["Mo", 3.441, 14.184, 9.195], ["Mo", 8.653, 14.182, 9.202], ["Mo", 3.928, 2.132, 9.237], ["Mo", 10.663, 4.598, 9.673], ["Mo", 5.313, 4.625, 9.685], ["Mo", 1.53, 6.871, 9.827], ["Mo", 6.711, 6.911, 9.829], ["Mo", 7.986, 4.446, 9.837], ["Mo", 4.577, 11.392, 9.873], ["Mo", 9.799, 11.39, 9.874], ["Mo", 8.299, 9.09, 9.953], ["Mo", 3.055, 9.094, 9.962], ["Mo", 11.108, 13.721, 10.389], ["Mo", 5.885, 13.744, 10.398], ["Mo", 6.34, 1.709, 10.51], ["Mo", 1.076, 1.691, 10.519], ["Mo", 2.557, 4.021, 10.739], ["Mo", 3.936, 6.322, 11.133], ["Mo", 9.22, 6.347, 11.168], ["Mo", 10.618, 8.636, 11.184], ["Mo", 5.379, 8.646, 11.184], ["Mo", 1.64, 10.897, 11.315], ["Mo", 6.863, 10.902, 11.32], ["O", 6.672, 3.793, 11.37], ["Mo", 3.047, 13.223, 11.581], ["Mo", 8.266, 13.237, 11.584], ["Mo", 8.735, 1.176, 11.761], ["Mo", 3.479, 1.179, 11.781], ["Mo", 10.119, 3.481, 12.031], ["Mo", 4.762, 3.452, 12.092], ["Mo", 6.41, 5.787, 12.278], ["Mo", 1.141, 5.81, 12.317], ["Mo", 7.759, 8.129, 12.474], ["Mo", 2.543, 8.127, 12.477], ["Mo", 9.227, 10.447, 12.588], ["Mo", 3.999, 10.438, 12.599], ["Mo", 10.624, 12.731, 12.779], ["Mo", 5.402, 12.731, 12.782], ["Mo", 5.87, 0.67, 13.02], ["Mo", 0.653, 0.667, 13.019], ["Mo", 7.32, 2.989, 13.226], ["Mo", 2.015, 2.974, 13.263], ["Mo", 3.498, 5.297, 13.532], ["Mo", 8.758, 5.31, 13.549], ["Mo", 4.927, 7.621, 13.717], ["Mo", 10.153, 7.641, 13.737], ["Mo", 1.124, 9.931, 13.862], ["Mo", 6.353, 9.934, 13.869], ["Mo", 2.549, 12.241, 14.034], ["Mo", 7.773, 12.247, 14.039], ["Mo", 8.256, 0.179, 14.259], ["Mo", 3.018, 0.168, 14.272], ["Mo", 9.647, 2.482, 14.502], ["Mo", 4.44, 2.474, 14.525], ["Mo", 5.866, 4.796, 14.764], ["Mo", 0.656, 4.796, 14.768], ["Mo", 7.29, 7.12, 14.963], ["Mo", 2.076, 7.121, 14.977], ["Mo", 8.715, 9.432, 15.13], ["Mo", 3.494, 9.428, 15.132]], "upper_crystal": {"fills_the_heights_above_A": 15.235, "vectors_A": [[-5.225, 0.0, 0.0], [-0.95, -14.4074, 0.0], [1.425, 2.3177, 0.2078]], "atoms_A": [["Mo", 8.717, 9.43, 15.131]]}}, "run_times": ["relaxations of the guest in the boundary's holes, on the learned potential PET-MAD (288 atoms): 1,508 s on 32 vCPUs (AMD EPYC).", "r²SCAN relaxation of the boundary with its guest, in our DFT code (288 atoms): 21 s on one H200.", "r²SCAN single points of the grains' perfect crystals, in our DFT code, 2 runs (1 atoms): 8 to 12 s each on one H200.", "r²SCAN relaxation of the clean boundary, in our DFT code (286 atoms): 16 s on one H200.", "relaxations of the guest in the perfect crystal's holes, on the learned potential PET-MAD (145 atoms): 72 s on 32 vCPUs (AMD EPYC).", "r²SCAN relaxation of the guest in the perfect crystal, in our DFT code, 3 runs (144 to 145 atoms): 22 to 33 s each on one H200.", "r²SCAN single point of the perfect supercell, in our DFT code, 2 runs (144 atoms): 8 to 79 s each on one H200.", "r²SCAN single point of the guest in the perfect crystal, in our DFT code (145 atoms): 90 s on one H200.", "PBEsol relaxation of the bulk, in our DFT code (1 atoms): 7 s on 16 vCPUs (AMD EPYC).", "PBEsol single point of the guest in the perfect crystal, in our DFT code (145 atoms): 57 s on one H200.", "PBEsol single point of the perfect supercell, in our DFT code (144 atoms): 38 s on one H200.", "RPBE relaxation of the bulk, in our DFT code (1 atoms): 9 s on 16 vCPUs (AMD EPYC).", "RPBE single point of the guest in the perfect crystal, in our DFT code (145 atoms): 58 s on one H200.", "RPBE single point of the perfect supercell, in our DFT code (144 atoms): 38 s on one H200.", "r²SCAN single point of the bicrystal with its guests, in our DFT code (288 atoms): 173 s on one H200.", "PBEsol single point of the bicrystal with its guests, in our DFT code (288 atoms): 83 s on one H200.", "PBEsol single points of the grains' perfect crystals, in our DFT code (1 atoms): 18 s on one H200.", "RPBE single point of the bicrystal with its guests, in our DFT code (288 atoms): 88 s on one H200.", "RPBE single points of the grains' perfect crystals, in our DFT code (1 atoms): 10 s on one H200.", "r²SCAN single point of the bicrystal, in our DFT code (286 atoms): 163 s on one H200.", "PBEsol single point of the bicrystal, in our DFT code (286 atoms): 86 s on one H200.", "RPBE single point of the bicrystal, in our DFT code (286 atoms): 91 s on one H200.", "r²SCAN transmission in our DFT code, 2 runs (432 to 433 atoms): 539 to 554 s each on one H200.", "PBEsol transmission in our DFT code, 2 runs (432 to 433 atoms): 502 to 567 s each on one H200.", "LAK transmission in our DFT code, 2 runs (432 to 433 atoms): 594 to 610 s each on one H200.", "r²SCAN relaxation of the boundary with its guests taken out again, in our DFT code (286 atoms): 33 s on one H200."]}